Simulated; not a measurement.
{"reaction": "Nb(iBu)F4 → NbF4 + iBu", "what": "Loss of iBu from tetrafluoro(isobutyl)niobium as a radical, in the gas", "ligands": {"iBu": "isobutyl"}, "about": "Each species is calculated as one uncharged molecule in vacuum, in its lowest form found, whatever its form in a real solid, liquid or vapour. Molecules are chosen to fill series, and some have never been made.", "series": ["Loss of X from NbF4X as a radical, in the gas"], "method": {"program": "The DFT code, in Gaussian basis sets, with all electrons and scalar relativity (X2C).", "structures": "Shapes, conformers and spins were searched with the learned potential OrbMol-v2. The lowest few of each spin were then relaxed in PBE0-D3(BJ), which also gave the harmonic vibrations. That used x2c-TZVPPall on C and H, and the energies' basis on other atoms.", "energies": "Single points on those structures, each with a search for lower electronic states, in x2c-TZVPPall (quadruple zeta from K on) with added diffuse functions, and with no counterpoise correction. Open shells are unrestricted, and so is a singlet where that lowers it. Each species has the spin that is lowest in ωB97M-V, which is the main method. ωB97M(2) is a double hybrid. Its second-order term can fail badly for a partly filled d shell, above all in the first row.", "CCSD(T)": "On restricted Hartree–Fock orbitals, in x2c-TZVPPall, plus MP2's change on going to x2c-QZVPPall with added diffuse functions. Hf to Hg instead have cc-pwCVTZ-PP and cc-pwCVQZ-PP, with core potentials. The valence is correlated, with any shells just under it, and the rest is frozen. It isn't extrapolated to a complete basis.", "thermal_terms": "An ideal gas at 1 bar, of rigid rotors with PBE0-D3(BJ)'s unscaled harmonic vibrations. The entropy of modes under about 100 cm⁻¹ is damped by Grimme's formula. Only one conformer counts, so entropies and free energies of floppy molecules are rough. All the methods share these terms, and the spin–orbit shift.", "charges_and_bond_orders": "Intrinsic charges and spin populations come from the DFT code's own form of intrinsic atomic orbitals, and bond orders are Wiberg–Mayer indices in similar orbitals.", "spin_orbit_coupling": "Its shift is that of self-consistent two-component PBE0, in a triple-zeta basis with spin–orbit core potentials on heavy atoms. A light degenerate radical has its first-order lowering instead, and a free F, Cl or Br atom has its hydride's shift plus that lowering (an atom's from the DFT code's built-in PBE atom)."}, "check_against_measurements": "This reaction counts as unchecked, as the check had too few cases like it. On 30 measured transition metals' bond enthalpies (nearly all to F, Cl or methyl, and none of them to Zr or Hf), ωB97M-V is off by a mean of 18 kJ/mol (4.8%), and passes the marks that were set beforehand.", "check_of_the_search": "Of 139 random reactions that were searched again, with 2.5 times the effort and other random starts, 0 of 263 species and 2 of 32 saddles came out over 4 kJ/mol lower. The largest fall in a barrier was 41 kJ/mol (13%). The reaction enthalpies moved by a mean of 0.1 kJ/mol (0.04%). That leaves out 1 whose repeat hadn't ended.", "products_less_reactants": {"enthalpy_at_298_K_kJ_per_mol": {"ωB97M-V": 218.9, "PBE0-D3(BJ)": 215.8, "r²SCAN-D4": 220.5, "ωB97M(2)": 228.5, "CCSD(T)": 229.8}, "agreement": "The 5 values agree on its sign. They span 14 kJ/mol, or 6% of ωB97M-V's.", "its_parts_kJ_per_mol": {"ωB97M-V electronic energy": 230.1, "spin–orbit shift": -0.2, "PBE0-D3(BJ) zero-point energy": -13.3, "heating to 298 K": 2.3}, "PBE0-D3(BJ)_entropy_at_298_K_J_per_mol_K": 189, "ωB97M-V_Gibbs_energy_at_1_bar_kJ_per_mol": {"298 K": 163, "500 K": 123, "700 K": 83}, "D3(BJ)_dispersion's_part_of_PBE0's_value_kJ_per_mol": 14.3}, "the_broken_bond_in_PBE0-D3(BJ)": {"ligand": "iBu", "distances_Å": {"Nb–C": 2.129}, "bond_order": 0.92, "relaxed_force_constant_N_per_m": 203, "ligand's_intrinsic_charge_e": -0.18, "ligand's_Bader_charge_e": -0.26, "electronic_energy_to_part_the_unrelaxed_fragments_kJ_per_mol": 309, "their_relaxation_afterwards_kJ_per_mol": {"the rest": -52, "the ligand": -30}}, "ceilings_on_the_rate": {"method": "A rough ceiling, as no path was searched: the equilibrium constant, times the rate at which the two products would rejoin if every collision of hard spheres 5 Å across did so, and at most kT/h. A barrier to rejoining, a change of spin or the need to line up makes the real rate lower, perhaps by powers of ten. It's the forward rate alone, in the high-pressure limit, so a small molecule at a reactor's pressure can be far slower, and a surface far faster. The rates aren't checked against measurements, and an error of 10 kJ/mol changes one 8-fold at 300 °C. The methods share their entropies, whose error can be tenfold too, and isn't in the spread.", "200 °C": {"log10_of_the_rate_per_s": {"ωB97M-V": -4.4, "PBE0-D3(BJ)": -4.0, "r²SCAN-D4": -4.5, "ωB97M(2)": -5.4, "CCSD(T)": -5.6}, "spread_across_methods_in_powers_of_ten": 1.5, "in_ωB97M-V": {"set_by": "the products' parting", "ΔH_kJ_per_mol": 218, "log10_of_the_prefactor_of_exp(−ΔH/RT)_per_s": 19.7}}, "300 °C": {"log10_of_the_rate_per_s": {"ωB97M-V": -0.1, "PBE0-D3(BJ)": 0.2, "r²SCAN-D4": -0.3, "ωB97M(2)": -1.0, "CCSD(T)": -1.1}, "spread_across_methods_in_powers_of_ten": 1.3, "in_ωB97M-V": {"set_by": "the products' parting", "ΔH_kJ_per_mol": 217, "log10_of_the_prefactor_of_exp(−ΔH/RT)_per_s": 19.7}}, "400 °C": {"log10_of_the_rate_per_s": {"ωB97M-V": 2.9, "PBE0-D3(BJ)": 3.1, "r²SCAN-D4": 2.7, "ωB97M(2)": 2.1, "CCSD(T)": 2.0}, "spread_across_methods_in_powers_of_ten": 1.1, "in_ωB97M-V": {"set_by": "the products' parting", "ΔH_kJ_per_mol": 216, "log10_of_the_prefactor_of_exp(−ΔH/RT)_per_s": 19.6}}}, "species": [{"species": "Nb(iBu)F4", "name": "tetrafluoro(isobutyl)niobium", "formula": "C4H9F4Nb", "spin": "singlet", "starts_relaxed": {"by the learned potential": 32, "by DFT, until clearly higher": 3}, "in_PBE0-D3(BJ)": {"bonds_to_the_centre": [{"ligand": "iBu", "count": 1, "distances_Å": {"Nb–C": 2.129}, "bond_order": 0.92, "relaxed_force_constant_N_per_m": 203, "ligand's_intrinsic_charge_e": -0.18}, {"ligand": "F", "count": 2, "distances_Å": {"Nb–F": 1.872}, "bond_order": 0.79, "relaxed_force_constant_N_per_m": 408, "ligand's_intrinsic_charge_e": -0.48}, {"ligand": "F", "count": 2, "distances_Å": {"Nb–F": 1.845}, "bond_order": 0.85, "relaxed_force_constant_N_per_m": 445, "ligand's_intrinsic_charge_e": -0.44}], "angles_degrees": {"C–Nb–F": [86, 87, 115, 117], "F–Nb–F": [90, 91, 92, 93, 128, 173]}, "centre's_charge_e": {"intrinsic": 2.02, "Bader": 2.86}, "dipole_moment_D": 2.21, "highest_filled_level_eV": -8.55, "orbital_gap_eV": 5.71, "zero_point_energy_kJ_per_mol": 341.2, "entropy_at_298_K_J_per_mol_K": 461, "strongest_harmonic_infrared_bands_[cm⁻¹,km/mol]": [[646, 43], [685, 284], [704, 101], [734, 211], [3123, 59]], "atoms_Å": "Nb 0.000 0.000 0.000; C -2.625 0.497 -3.637; C -1.723 0.949 -2.495; C -2.373 2.081 -1.711; C -1.401 -0.230 -1.587; H -2.162 -0.300 -4.221; H -3.578 0.123 -3.254; H -2.841 1.329 -4.312; H -0.787 1.320 -2.922; H -3.298 1.741 -1.236; H -1.715 2.471 -0.931; H -2.626 2.914 -2.369; H -2.308 -0.632 -1.122; H -0.943 -1.063 -2.145; F -0.884 -1.436 0.814; F 0.782 1.369 -1.009; F 1.536 -1.009 -0.156; F -0.454 1.159 1.359"}}, {"species": "NbF4", "name": "niobium tetrafluoride", "formula": "F4Nb", "spin": "doublet", "⟨S²⟩_in_ωB97M-V": 0.751, "starts_relaxed": {"by the learned potential": 16, "by DFT, until clearly higher": 6}, "in_PBE0-D3(BJ)": {"bonds_to_the_centre": [{"ligand": "F", "count": 4, "distances_Å": {"Nb–F": 1.856}, "bond_order": 0.85, "relaxed_force_constant_N_per_m": 442, "ligand's_intrinsic_charge_e": -0.47}], "angles_degrees": {"F–Nb–F": [100, 130]}, "centre's_charge_e": {"intrinsic": 1.89, "Bader": 2.62}, "centre's_intrinsic_spin_population": 0.93, "dipole_moment_D": 0.0, "highest_filled_level_eV": -6.53, "orbital_gap_eV": 3.97, "zero_point_energy_kJ_per_mol": 21.6, "entropy_at_298_K_J_per_mol_K": 336, "strongest_harmonic_infrared_bands_[cm⁻¹,km/mol]": [[164, 59], [657, 118], [711, 485]], "atoms_Å": "Nb 0.000 0.000 0.000; F 0.040 1.350 -1.274; F -0.853 -0.076 1.647; F 1.773 0.017 0.551; F -0.960 -1.292 -0.924"}}, {"species": "iBu", "name": "isobutyl radical", "formula": "C4H9", "smiles": "[CH2]C(C)C", "spin": "doublet", "⟨S²⟩_in_ωB97M-V": 0.753}], "run_times": ["search over shapes, conformers and spins, with the learned potential OrbMol-v2, 3 runs (5 to 18 atoms): 16 to 93 s each on 4 vCPUs (AMD EPYC).", "PBE0-D3(BJ) relaxations and vibrations, in the DFT code (18 atoms): 472 s on 8 vCPUs (AMD EPYC).", "single points in four functionals, with PBE0's charges and bond orders, in the DFT code (18 atoms): 141 s on 8 vCPUs (AMD EPYC).", "PBE0-D3(BJ) relaxations and vibrations, in the DFT code, 2 runs (5 to 13 atoms): 43 to 573 s each on 4 vCPUs (AMD EPYC).", "single points in four functionals, with PBE0's charges and bond orders, in the DFT code, 2 runs (5 to 13 atoms): 35 to 49 s each on 4 vCPUs (AMD EPYC).", "PBE0 single points without and with spin–orbit coupling, in the DFT code (18 atoms): 20 s on 8 vCPUs (AMD EPYC).", "CCSD(T) in a triple-zeta basis, and MP2 in a quadruple-zeta one, in the DFT code (18 atoms): 832 s on 16 vCPUs (AMD EPYC).", "PBE0 single points without and with spin–orbit coupling, in the DFT code, 2 runs (5 to 13 atoms): 21 to 27 s each on 4 vCPUs (AMD EPYC).", "CCSD(T) in a triple-zeta basis, and MP2 in a quadruple-zeta one, in the DFT code, 2 runs (5 to 13 atoms): 80 to 115 s each on 8 vCPUs (AMD EPYC).", "PBE0-D3(BJ) single points of the two unrelaxed fragments, in the DFT code (5 atoms): 13 s on 4 vCPUs (AMD EPYC)."]}